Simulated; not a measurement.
{"fragment": "NH", "formula": "HN", "covered_by": "O*, 13 in the cell, or 14.3 a nm²", "face": "CoAl(110)", "about": "Part of a network of reactions for the thermal atomic layer deposition of CoAl on itself. The slab was cut from the crystal at rev-vdW-DF2's lattice (a = 2.839 Å), and is 6.2 Å thick, with its lowest 50% of atoms held and Al and Co outermost. It's the face that NiAl and RhAl have lowest in rev-vdW-DF2, and its surface energy is 5% above that of CoAl's own lowest, (210), at the middle of the film's range of chemical potentials. In rev-vdW-DF2's tests of this slab with Cl, CO and an adatom, a finer k-mesh than the energies' moved an energy of adsorption by up to 0.02 eV (0.8%), a wider cell (where the site was the same) by 0.006 eV (0.3%), and more held layers by 0.04 eV (1.9%), where the percentages are of those energies' mean size. The clean slab has no moment in rev-vdW-DF2, but r²SCAN+rVV10 has a magnetic state that is 41 meV an atom lower, which isn't used.", "method": "Plane-wave PAW DFT in our DFT code. rev-vdW-DF2 made the structures and vibrations, from starts that learned potentials proposed, and r²SCAN+rVV10, optB88-vdW and RPBE are single points on those structures. optB88-vdW is close kin to rev-vdW-DF2, so their agreement shows little. RPBE has no dispersion, so it binds large fragments too weakly, to the slab and to each other. A star marks what is adsorbed. Energies are electronic, with no zero-point energy unless they say so. PET-MAD ran with D3 dispersion. The slab is Al32Co32, with its lowest 32 atoms held, in a cell of 0.91 nm² by 22.5 Å, with a dipole correction. Its k-mesh is 2×2 shifted for structures and 3×3 shifted for energies, which are extrapolated from a Gaussian smearing of 0.2 eV. Each energy had a search for lower electronic states. rev-vdW-DF2's also tested for a magnet, and the other methods have spin only where it found one. In a bond or a structure the slab's atoms are marked (s) and the layer's (l), and z is from the slab's highest atom under the layer alone. Atoms count as bonded within 1.22 times the sum of their covalent radii plus 0.1 Å, and hollows of different stacking aren't told apart. Wavenumbers are with the slab held still, so by the reduced mass the stretch of a bond to one of its atoms is too low, by up to about half where that atom is much the lighter. The layer is held still too, so the stretch of a heavy atom's bond to one of its light atoms can be several times too low. The layer's copies are spectators, and whatever the equation names is added to them. Every structure has that same count, which stay whole on the slab but are arranged anew, and its energy is taken against the layer alone, as its own search arranged it, which needn't be the lowest way. What is added can squeeze the spectators into the rest of a small cell, which can cost more than on a wide face at this coverage. Only a metal atom that is added, bare or in a complex, may bond to spectators, and not if one of its ligands is their like. Any other bond to one counts as another species, and so as another step. Whether such a layer would form, or last at a process's temperature, isn't tested here.", "the_layer_alone_in_rev-vdW-DF2": {"copies_by_their_bonds": {"O to 2 Al and 1 Co": 8, "O to 2 Al and 2 Co": 3, "O to 2 Al and 4 Co": 1, "O to 1 Al and 2 Co": 1}, "copies_under_a_slab_atom": 1, "it_rebuilds_the_face": "It moves atoms of the slab by up to about 1.4 Å."}, "known_errors": ["Against 9 binding energies of H, O and small molecules on Ru, Rh and Ir, derived from measurements, the mean absolute error was 0.33 eV (29% of the mean size) in rev-vdW-DF2, 0.49 (43%) in r²SCAN+rVV10, 0.33 (29%) in optB88-vdW and 0.29 (25%) in RPBE. In rev-vdW-DF2, all of them were too strong. RPBE's error is mostly that of NH₃ and two alkanes, which it binds too weakly or not at all. In rev-vdW-DF2, 7 differences between them of over 0.2 eV (0.61 on average) were 25% off, and 100% had the right sign. So rev-vdW-DF2 missed our pass mark (0.2 eV and 25%, with differences under 50% off and 85% right in sign). Trends between faces are barely tested. No measured case had a halogen, a precursor or a large ligand, or was on Mo or a compound.", "That check is of clean faces. Among spectators only two values were checked, water's binding among O on Ru and CO's barrier to burning among O on Rh (with 0.44 of a layer, against the measured 0.5), and the mean absolute error was 0.18 eV (20% of the mean size) in rev-vdW-DF2, 0.33 (37%) in r²SCAN+rVV10, 0.18 (21%) in optB88-vdW and 0.27 (30%) in RPBE. These are too few for a pass.", "A lower arrangement may exist. A fragment that is no step's reactant has seldom had such a start.", "Of 161 random states and tops on covered faces, a search twice as long from another seed found one lower by over 0.1 eV for 29 (18%), by 1.12 eV at most, and only a higher one for 25. It found one for 1 of the 2 that had none.", "In 14 random cases with no spin in the narrower cells, VASP's r²SCAN+rVV10 gave the saddles' heights over their two ends within 0.008 eV of this program's on average (1.0% of their mean size), and 0.04 eV at worst."], "search": "The learned potential PET-MAD relaxed 128 starts, and then 96 changes to the lowest. Some were set aside, as it bonded to a spectator (37 starts); one of the slab's atoms left its site (21 starts); two spectators came within bonding distance (11 starts). Another learned potential relaxed the lowest again. DFT relaxed 5 of the proposed structures.", "reaction": "NH3(g) → NH* + H2(g)", "its_energy_eV": {"covered": {"optB88-vdW": -0.53, "RPBE": 0.2, "signs": "differ, but only by RPBE's"}, "clean": {"rev-vdW-DF2": -0.51, "r²SCAN+rVV10": -0.53, "optB88-vdW": -0.55, "RPBE": 0.03}}, "rise_from_the_clean_face_eV": {"optB88-vdW": 0.02, "RPBE": 0.17, "signs": "differ"}, "in_rev-vdW-DF2": {"bonded": "N to 2 Al and 1 Co", "bonded_on_the_clean_face": "N to 1 Al and 2 Co", "bonds_to_the_slab_Å": {"N1–Al(s)": [1.82, 1.87], "N1–Co(s)": [1.94]}, "own_bonds_Å": {"N1–H2": 1.02}, "bader_charge_e": -1.34, "bader_charges_e": {"N1": -1.72, "H2": 0.39}, "work_function_eV": {"the_layer_alone": 5.4, "with_it": 5.38}, "moment_of_the_cell_μB": {"the_layer_alone": 1.12, "with_it": 0.5}, "wavenumbers_cm-1": "416 539 598 780 847 3390", "sum_of_the_atoms_moments_without_their_signs_μB": {"about": "Some moments are opposed, so a change in the cell's moment may be one of their order.", "the_layer_alone": 6.0, "with_it": 5.4}, "to_the_nearest_spectators_Å": ["N1–O(l) 2.73", "N1–O(l) 2.93", "N1–O(l) 3.07"], "structure_Å": "N1 0.00 0.00 -0.06; H2 0.37 -0.25 0.86; Al(s) 0.39 1.58 -0.97; Al(s) -1.47 -0.59 -0.96; Co(s) 1.08 -0.86 -1.43; O(l) 2.10 -1.74 0.03; O(l) 1.64 2.42 -0.03; O(l) -3.01 0.33 -0.55"}, "doubts": ["Some of these results are doubtful; see the notes after them."], "notes_on_the_results": {"doubts": ["NH*, with the layer, moves an atom of the slab by about 1.91 Å, so it doesn't simply lie on the face as that was cut.", "NH* has a moment, but r²SCAN+rVV10 would make the whole slab a magnet. So that method ran without spin, and its energy includes rev-vdW-DF2's change with spin, of -0.06 eV.", "In rev-vdW-DF2 3 of 5 starts of NH* didn't stay as they were. The lowest of those moved an atom of the surface by 2.1 Å, 0.02 eV above the given state.", "The layer itself may not last. In rev-vdW-DF2 a structure of it in which one of the slab's atoms left its site lay 0.78 eV lower, and was set aside.", "The layer alone has a moment, but r²SCAN+rVV10 would make the whole slab a magnet. So that method ran without spin, and its energy includes rev-vdW-DF2's change with spin, of -0.18 eV."]}, "run_times": ["a search for a fragment's layers with the learned potential PET-MAD (80 atoms): 2,320 s on 16 vCPUs (AMD EPYC).", "anneals by molecular dynamics, and relaxations with a learned potential, and not DFT (77 atoms): 122 s on one shared H100.", "relaxations with a learned potential, and not DFT, 2 runs (77 to 79 atoms): 3 to 4 s each on one shared H100.", "rev-vdW-DF2 relaxation of a slab in our DFT code, 11 runs (77 to 79 atoms): 44 to 185 s each on 16 vCPUs (AMD EPYC, Intel Xeon).", "rev-vdW-DF2 single point on a slab in our DFT code, with a search for lower electronic states, 9 runs (77 to 79 atoms): 28 to 1,612 s each on 16 vCPUs (AMD EPYC, Intel Xeon).", "a search for a fragment's poses with the learned potential PET-MAD (66 atoms): 89 s on 16 vCPUs (AMD EPYC).", "a search for a fragment's poses among spectators with the learned potential PET-MAD (79 atoms): 814 s on 16 vCPUs (AMD EPYC).", "r²SCAN+rVV10 single point on a slab in our DFT code, with a search for lower electronic states, 3 runs (77 to 79 atoms): 76 to 157 s each on 16 vCPUs (AMD EPYC, Intel Xeon).", "optB88-vdW single point on a slab in our DFT code, with a search for lower electronic states, 3 runs (77 to 79 atoms): 306 to 738 s each on 16 vCPUs (AMD EPYC, Intel Xeon).", "RPBE single point on a slab in our DFT code, with a search for lower electronic states, 3 runs (77 to 79 atoms): 154 to 359 s each on 16 vCPUs (AMD EPYC, Intel Xeon).", "rev-vdW-DF2 force constants of an adsorbate by finite differences in our DFT code (79 atoms): 174 s on 16 vCPUs (Intel Xeon)."]}